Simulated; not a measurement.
{"formula": "Ta2Nb3Ru3", "space_group": "R3m", "property": "optical response and colour of a metal", "method": {"name": "r²SCAN", "program": "dft", "known_error": "In our tests on 21 metals, its reflectance near 633 nm missed the measured one by 4 percentage points in the median, but by 19 to 28 in copper, TiN and AuAl₂, and in an earlier test by 38 in VN."}, "notes": ["The spectrum is that of independent particles, without local fields or spin–orbit coupling. The free electrons' damping isn't calculated, but taken as 0.1 eV. The transitions between bands are smeared by 0.1 eV, and their lifetimes, which would smooth peaks and dips, are left out.", "A reflectance is a flat surface's at normal incidence, and the colour is that of its mirror reflection in daylight. They and ε are means over polarisations. The film is free-standing and has that mean ε, and the sunlight is AM1.5G. The sphere is far smaller than the wavelength, and a value for a range is a mean over photon energy.", "The lowest plasmon is taken as the first energy at which ε₁ rises through zero with an ε₂ under 2, or under 5 if that zero is sharp. The strongest peak of energy loss can lie far higher. Over 8 eV ε₁ often grazes zero, so the plasmon can be many eV wide, and another zero could have counted. Its energy hasn't been tested against measurement."], "structure": {"cell": {"a": 4.497, "c": 22.122}, "sites": [["Ta", "3a", 0, 0, 0], ["Ta", "3a", 0, 0, 0.4998], ["Nb", "3a", 0, 0, 0.1248], ["Nb", "3a", 0, 0, 0.2488], ["Nb", "3a", 0, 0, 0.7507], ["Ru", "3a", 0, 0, 0.3715], ["Ru", "3a", 0, 0, 0.625], ["Ru", "3a", 0, 0, 0.878]], "relaxed_in": "r²SCAN", "starting_structure": "a calculated one from the Alexandria database"}, "values": {"unscreened_plasma_energy_of_free_electrons_eV": 4.13, "least_unscreened_plasma_energy_over_polarisations_eV": 3.62, "polarisation_of_plasmon_and_onset": "across c", "lowest_plasmon_eV": 11.04, "interband_onset_eV": null, "reflectance_percent": {"450 nm": 62, "550 nm": 63, "633 nm": 63, "650 nm": 63}, "permittivity_at_633_nm": {"ε1": 6.3, "ε2": 42}, "interband_ε2": {"0.5 eV": 58, "0.75 eV": 41, "1 eV": 42, "1.25 eV": 42, "1.5 eV": 45, "2 eV": 41, "3 eV": 25, "5 eV": 16}, "colour_CIELAB": {"L*": 83, "a*": -1, "b*": 1, "C*": 2}, "sunlight_absorbed_by_an_opaque_piece_percent": 37, "daylight_through_a_10_nm_film_percent": 10, "width_of_hyperbolic_range_eV": 0.0, "absorption_of_a_small_sphere_in_water_um2_per_um3": {"400 to 700 nm": 8.1, "700 to 1350 nm": 2.7}, "mean_interband_ε2_from_800_to_2500_nm": 44}, "ground_state": {"method": "r²SCAN", "program": "dft", "energy_above_hull_meV_per_atom": 7, "magnetic_order": "none"}, "notes_on_the_results": {"notes": ["The free electrons' plasma energy is 4.13 eV (4.4 across c and 3.6 along c). The plasmon is given for light polarised across c, where the crystal conducts best. That polarisation's ε₁ first rises through zero at 0.76 eV, but with an ε₂ of 42 that is too damped to count as a plasmon. The lowest zero that is sharp, or has little loss, is the plasmon at 11.04 eV.", "For light polarised across c, the ε₂ of the transitions between bands is already over 1 at 0.3 eV, the lowest energy that is looked at, so no onset is given. A clear window, in which it stays under 1 just above the plasmon, is looked for only where the plasmon lies under 5 eV.", "At 633 nm, by axis, ε is 9.9 + 41i across c and −0.82 + 44i along c. Depending on the polarisation, it reflects 62% across c and 66% along c, a contrast of 4 points.", "The absorption of a small sphere of it in water has no strong, clear peak between 0.5 and 5 eV, but rises to 34 μm² per μm³ by 5 eV. The sphere's plasmon needs ε₁ near −3.5 and a small ε₂.", "From 1.93 eV to 2.35 eV, ε₁ is negative for one polarisation and positive for another, and that is the widest of several such stretches. But to count as hyperbolic it has to be larger in size than ε₂ in both, and no such range is 0.05 eV wide. Within that stretch it comes nearest at 2.16 eV, where ε is 5.8 + 41i across c and −3.7 + 36i along c."]}, "run_times": {"this_property": ["r²SCAN single point with independent-particle optics (8 atoms, 500 k-points, 137 bands, k·p interpolation between the k-points): 1.9 min on 4 vCPUs (AMD EPYC)."]}}